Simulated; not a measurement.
{"material": "amorphous Ta₂O₅", "defect": "C in place of O", "method": "These results are calculated by density functional theory, in the hybrid HSE06 unless a key names another functional. The film is modelled by 6 periodic cells, with no surface, which were chosen from 8 for a low energy and a wide gap. First the learned potential PET-MAD-S 1.6 quenched them from the melt at about 70 K/ps, with springs to keep hot anions from pairing. r²SCAN then aged each by keeping whichever of over 100 local disturbances lowered it, and r²SCAN+rVV10 relaxed it to zero stress. Plain r²SCAN then relaxed its atoms once more. Each site is a random O atom of a cell. The film only relaxes about the defect, and isn't melted or annealed with it, so an impurity that was there during growth may be bonded otherwise. Our plane-wave PAW DFT code relaxed each charge at fixed volume and spin, first in r²SCAN (500 eV) from distorted starts and from the neighbouring charges' structures, and then in HSE06 (450 eV) from the best of those, at Γ. Spin–orbit coupling and zero-point motion are left out. Charged cells have Kumagai and Oba's correction, and vertical levels that of Gake et al., both in our own code, with the film's dielectric constants from perturbation theory in r²SCAN, at Γ in one to three of its cells.", "known_error": "In our tests, mostly on vacancies, H and main-group guests in oxides and nitrides, a site's thermodynamic level in HSE06 moved by 0.05 eV in VASP at the same structures (root mean square), by 0.2 in a cell four times as large, and by 0.2 with 60% more starts, which moved a mean of six sites by 0.1. Most hardly moved, and a few by 1 eV or more. Those starts moved HSE06's vertical levels by 0.4 eV, and formation energies in both HSE06 and r²SCAN by 0.2, apart from two sites in Si₃N₄. Where we compared them, HSE06's gaps of such cells lay from about 1.5 eV under measured ones (SiO₂ and AlN) to about 1 over (Nb₂O₅), so whether a level near an edge is in a real film's gap isn't settled.", "check_against_measurements": "In HSE06, eleven vertical levels in amorphous oxides were 0.9 eV from measured absorption, photoemission and detrapping energies (root mean square), which misses our bar of 0.6, though an absorption also has the attraction that these leave out. The error in a change was 1.2 eV, against 2.1 for predicting none. HSE06's thermodynamic levels in two silicate glasses failed against redox potentials in melts: under 80% of pairs were in order, and changes were worse than predicting none. A melt compensates each charge and these cells don't, and the errors follow the defect's charge, by about 1 eV for each unit.", "definitions": "A level is the Fermi level at which two relaxed charges are equal in energy, whatever barrier lies between them. A vertical level keeps the atoms of its first charge, and has no attraction between electron and hole. Each method's edges are its own highest filled and lowest empty levels of the same cell with nothing added. They can be tail states, and they and the film's own traps can lie on the miscoordinated atoms that a fast quench leaves. U is the level at which a charge gains an electron less that at which it loses one. It is given only at sites where every carrier is on or beside the defect, so its mean needn't be the difference of the mean levels. A carrier counts as spread if under about half of it lies in a sphere of 15 atoms' volume. So small a cell can't hold a shallow, hydrogen-like state. A state with no unpaired electron is spin-restricted. Each method has its own state of each charge, which is the lowest that it found, except that one with a spread carrier has to be 0.7 eV lower to count, and one with a carrier trapped elsewhere 0.5 eV. Charges that weren't tried can be lower, as the film itself can trap further carriers. A bond is any contact within 0.45 Å of the covalent radii's sum that no third atom bridges at over 80°. Formation energies have the Fermi level at the method's own valence edge, and exchange atoms with graphite and O₂ molecules. They leave out what the glass itself gained, where undoing the defect shows a gain.", "charges_tried": ["+2", "+1", "0", "−1", "−2"], "sites": 6, "levels": [{"charges": "+2/+1", "above_valence_edge_in_hse06_ev": {"mean": 3.45, "standard_deviation": 0.24, "sites": 6}, "below_conduction_edge_in_hse06_ev": {"mean": 1.43, "standard_deviation": 0.27, "sites": 6}, "above_valence_edge_by_site_in_hse06_ev": [3.09, 3.44, 3.62, 3.37, 3.38, 3.8], "above_valence_edge_in_r2scan_ev": {"mean": 2.57, "standard_deviation": 0.26, "sites": 6}}, {"charges": "+1/0", "above_valence_edge_in_hse06_ev": {"mean": 3.34, "standard_deviation": 0.56, "sites": 6}, "below_conduction_edge_in_hse06_ev": {"mean": 1.55, "standard_deviation": 0.54, "sites": 6}, "above_valence_edge_by_site_in_hse06_ev": [2.49, 2.95, 3.57, 3.58, 3.32, 4.1], "above_valence_edge_in_r2scan_ev": {"mean": 2.56, "standard_deviation": 0.52, "sites": 6}, "notes_on_hse06": ["At 4 of the 6 sites neither charge is the lowest anywhere in the gap."]}, {"charges": "0/−1", "above_valence_edge_in_hse06_ev": {"mean": 3.72, "standard_deviation": 0.39, "sites": 6}, "below_conduction_edge_in_hse06_ev": {"mean": 1.17, "standard_deviation": 0.4, "sites": 6}, "above_valence_edge_by_site_in_hse06_ev": [4.39, 3.37, 3.75, 3.7, 3.3, 3.78], "above_valence_edge_in_r2scan_ev": {"mean": 2.81, "standard_deviation": 0.36, "sites": 6}, "notes_on_hse06": ["At 4 of the 6 sites neither charge is the lowest anywhere in the gap."]}, {"charges": "−1/−2", "above_valence_edge_in_hse06_ev": {"mean": 3.11, "standard_deviation": 0.34, "sites": 6}, "below_conduction_edge_in_hse06_ev": {"mean": 1.77, "standard_deviation": 0.32, "sites": 6}, "above_valence_edge_by_site_in_hse06_ev": [2.64, 2.92, 3.37, 3.49, 2.89, 3.36], "above_valence_edge_in_r2scan_ev": {"mean": 2.35, "standard_deviation": 0.31, "sites": 6}}, {"charges": "+2/0", "above_valence_edge_in_hse06_ev": {"mean": 3.39, "standard_deviation": 0.39, "sites": 6}, "below_conduction_edge_in_hse06_ev": {"mean": 1.49, "standard_deviation": 0.39, "sites": 6}, "above_valence_edge_by_site_in_hse06_ev": [2.79, 3.19, 3.6, 3.47, 3.35, 3.95], "above_valence_edge_in_r2scan_ev": {"mean": 2.56, "standard_deviation": 0.39, "sites": 6}}, {"charges": "+1/−1", "above_valence_edge_in_hse06_ev": {"mean": 3.53, "standard_deviation": 0.28, "sites": 6}, "below_conduction_edge_in_hse06_ev": {"mean": 1.36, "standard_deviation": 0.28, "sites": 6}, "above_valence_edge_by_site_in_hse06_ev": [3.44, 3.16, 3.66, 3.64, 3.31, 3.94], "above_valence_edge_in_r2scan_ev": {"mean": 2.69, "standard_deviation": 0.29, "sites": 6}, "notes_on_hse06": ["At 5 of the 6 sites neither charge is the lowest anywhere in the gap."]}, {"charges": "0/−2", "above_valence_edge_in_hse06_ev": {"mean": 3.41, "standard_deviation": 0.23, "sites": 6}, "below_conduction_edge_in_hse06_ev": {"mean": 1.47, "standard_deviation": 0.23, "sites": 6}, "above_valence_edge_by_site_in_hse06_ev": [3.51, 3.14, 3.56, 3.59, 3.1, 3.57], "above_valence_edge_in_r2scan_ev": {"mean": 2.58, "standard_deviation": 0.23, "sites": 6}}, {"charges": "+2/−2", "above_valence_edge_in_hse06_ev": {"mean": 3.4, "standard_deviation": 0.25, "sites": 6}, "below_conduction_edge_in_hse06_ev": {"mean": 1.48, "standard_deviation": 0.25, "sites": 6}, "above_valence_edge_by_site_in_hse06_ev": [3.15, 3.17, 3.58, 3.53, 3.23, 3.76], "above_valence_edge_in_r2scan_ev": {"mean": 2.57, "standard_deviation": 0.27, "sites": 6}}], "vertical_levels": [{"from_charge": "+2", "to_charge": "+1", "above_valence_edge_in_hse06_ev": {"mean": 4.41, "standard_deviation": 0.12, "sites": 3}, "below_conduction_edge_in_hse06_ev": {"mean": 0.52, "standard_deviation": 0.13, "sites": 3}, "above_valence_edge_by_site_in_hse06_ev": [4.28, null, null, 4.44, 4.52, null], "notes_on_hse06": ["At 3 of the 6 sites there is no value, as a carrier lay away from the defect, the orbital nearest the gap wasn't the defect's, the changed state wasn't found on it, or a calculation failed. The mean leaves such sites out."]}, {"from_charge": "+1", "to_charge": "+2", "above_valence_edge_in_hse06_ev": {"mean": 1.98, "standard_deviation": 0.31, "sites": 6}, "below_conduction_edge_in_hse06_ev": {"mean": 2.91, "standard_deviation": 0.29, "sites": 6}, "above_valence_edge_by_site_in_hse06_ev": [1.82, 1.54, 1.87, 2.08, 2.1, 2.47]}, {"from_charge": "+1", "to_charge": "0", "above_valence_edge_in_hse06_ev": {"mean": 4.48, "standard_deviation": 0.29, "sites": 6}, "below_conduction_edge_in_hse06_ev": {"mean": 0.4, "standard_deviation": 0.3, "sites": 6}, "above_valence_edge_by_site_in_hse06_ev": [4.47, 3.99, 4.52, 4.43, 4.6, 4.9], "notes_on_hse06": ["At 1 of the 6 sites it lies within the conduction band."]}, {"from_charge": "0", "to_charge": "+1", "above_valence_edge_in_hse06_ev": {"mean": 2.11, "standard_deviation": 0.74, "sites": 6}, "below_conduction_edge_in_hse06_ev": {"mean": 2.77, "standard_deviation": 0.72, "sites": 6}, "above_valence_edge_by_site_in_hse06_ev": [1.02, 1.71, 2.24, 2.62, 1.94, 3.16]}, {"from_charge": "−1", "to_charge": "0", "above_valence_edge_in_hse06_ev": {"mean": 1.69, "standard_deviation": 0.54, "sites": 6}, "below_conduction_edge_in_hse06_ev": {"mean": 3.2, "standard_deviation": 0.51, "sites": 6}, "above_valence_edge_by_site_in_hse06_ev": [1.26, 1.28, 2.21, 2.45, 1.18, 1.73]}, {"from_charge": "−1", "to_charge": "−2", "above_valence_edge_in_hse06_ev": {"mean": 4.16, "standard_deviation": 0.21, "sites": 6}, "below_conduction_edge_in_hse06_ev": {"mean": 0.73, "standard_deviation": 0.19, "sites": 6}, "above_valence_edge_by_site_in_hse06_ev": [4.1, 3.92, 4.25, 4.39, 3.92, 4.37]}, {"from_charge": "−2", "to_charge": "−1", "above_valence_edge_in_hse06_ev": {"mean": 2.05, "standard_deviation": 0.44, "sites": 6}, "below_conduction_edge_in_hse06_ev": {"mean": 2.83, "standard_deviation": 0.41, "sites": 6}, "above_valence_edge_by_site_in_hse06_ev": [1.35, 1.93, 2.46, 2.54, 1.9, 2.12]}], "u_by_charge_in_hse06_ev": {"+1": {"mean": -0.11, "standard_deviation": 0.36, "sites": 6}, "0": {"mean": 0.38, "standard_deviation": 0.78, "sites": 6}, "−1": {"mean": -0.6, "standard_deviation": 0.57, "sites": 6}}, "states_in_hse06": [{"charge": "+2", "sites_by_where_its_carriers_lie": {"on or beside the defect": 6}, "sites_where_it_is_the_lowest_of_the_charges_tried_somewhere_in_the_gap": 6, "sites_by_unpaired_electrons": {"0": 6}, "sites_with_a_new_bond_between_anions": {"C–O": 6}, "bonds_of_the_added_C": {"Ta": {"mean_number": 2.0, "mean_length_angstrom": 2.31}, "O": {"mean_number": 1.3, "mean_length_angstrom": 1.34}}, "formation_energy_in_r2scan_ev": {"mean": 2.35, "standard_deviation": 0.86, "sites": 6}}, {"charge": "+1", "sites_by_where_its_carriers_lie": {"on or beside the defect": 6}, "sites_where_it_is_the_lowest_of_the_charges_tried_somewhere_in_the_gap": 1, "sites_by_unpaired_electrons": {"1": 6}, "sites_by_element_with_most_spin": {"C": 6}, "sites_with_a_new_bond_between_anions": {"C–O": 6}, "spin_on_the_added_C_where_the_state_has_unpaired_electrons": {"mean": 0.53, "standard_deviation": 0.1, "sites": 6}, "bonds_of_the_added_C": {"Ta": {"mean_number": 2.2, "mean_length_angstrom": 2.24}, "O": {"mean_number": 1.0, "mean_length_angstrom": 1.34}}, "formation_energy_in_r2scan_ev": {"mean": 4.92, "standard_deviation": 0.61, "sites": 6}}, {"charge": "0", "sites_by_where_its_carriers_lie": {"on or beside the defect": 6}, "sites_where_it_is_the_lowest_of_the_charges_tried_somewhere_in_the_gap": 2, "sites_by_unpaired_electrons": {"0": 6}, "sites_with_a_new_bond_between_anions": {"C–O": 6}, "bonds_of_the_added_C": {"Ta": {"mean_number": 2.7, "mean_length_angstrom": 2.19}, "O": {"mean_number": 1.0, "mean_length_angstrom": 1.41}}, "formation_energy_in_r2scan_ev": {"mean": 7.48, "standard_deviation": 0.42, "sites": 6}}, {"charge": "−1", "sites_by_where_its_carriers_lie": {"on or beside the defect": 6}, "sites_where_it_is_the_lowest_of_the_charges_tried_somewhere_in_the_gap": 0, "sites_by_unpaired_electrons": {"1": 6}, "sites_by_element_with_most_spin": {"C": 6}, "spin_on_the_added_C_where_the_state_has_unpaired_electrons": {"mean": 0.69, "standard_deviation": 0.03, "sites": 6}, "bonds_of_the_added_C": {"Ta": {"mean_number": 3.0, "mean_length_angstrom": 2.15}}, "formation_energy_in_r2scan_ev": {"mean": 10.29, "standard_deviation": 0.49, "sites": 6}}, {"charge": "−2", "sites_where_it_is_the_lowest_of_the_charges_tried_somewhere_in_the_gap": 6, "sites_by_unpaired_electrons": {"0": 6}, "bonds_of_the_added_C": {"Ta": {"mean_number": 3.0, "mean_length_angstrom": 2.06}}, "formation_energy_in_r2scan_ev": {"mean": 12.63, "standard_deviation": 0.69, "sites": 6}}], "film": {"cells": 6, "atoms_in_a_cell": {"O": 75, "Ta": 30}, "atoms_of_all_its_cells_by_number_of_bonds_in_r2scan": {"O": {"2": 305, "3": 144, "4": 1}, "Ta": {"4": 2, "5": 50, "6": 109, "7": 18, "8": 1}}, "density_in_r2scan_rvv10_g_per_cm3": 7.66, "static_dielectric_constant_in_r2scan": 22.49, "electronic_dielectric_constant_in_r2scan": 4.44, "gap_in_hse06_ev": 4.88, "gap_in_r2scan_ev": 3.78, "cells_found_to_trap_one_hole_stably_with_nothing_added_in_hse06": "6 of 6", "level_of_that_hole_above_valence_edge_in_hse06_ev": {"mean": 1.01, "standard_deviation": 0.08, "sites": 6}, "cells_found_to_trap_one_electron_stably_with_nothing_added_in_hse06": "6 of 6", "level_of_that_electron_above_valence_edge_in_hse06_ev": {"mean": 4.6, "standard_deviation": 0.14, "sites": 6}}, "run_times": ["a batch of r²SCAN relaxations in our DFT code, 149 runs (105 atoms): 13 to 681 s each on 16 vCPUs (AMD EPYC).", "a batch of HSE06 relaxations in our DFT code, 43 runs (2 to 105 atoms): 22 to 394 s each on 16 vCPUs (AMD EPYC).", "a batch of HSE06 single points in our DFT code, 6 runs (105 atoms): 235 to 549 s each on 16 vCPUs (AMD EPYC)."]}